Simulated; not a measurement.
{"formula": "EuCuO2", "space_group": "R-3m", "property": "surface energy and work function", "of": {"face": "(0 0 0 1)", "termination": "half a plane of Cu, with O at 1.79 Å beneath it as cut"}, "method": {"name": "r²SCAN on a slab", "program": "dft", "known_error": "In our r²SCAN tests on four faces of Fe and Ni, work functions were 0.25 to 1.0 eV too low, and Fe's mean surface energy matched measurement; other magnets' are untested."}, "notes": ["The slab was started in the crystal's magnetic order, and no other was tried at the face.", "Its f electrons can settle in other orbitals than the crystal's, which isn't checked directly. In our tests that moved a metal's surface energy by about 0.1 J/m², and made an oxide's far too high.", "The surface stress is rough: in our test on one face of a metal, it went from 0.8 to 1.9 N/m with the mesh and the thickness.", "The moments are sizes, for each element's outermost atoms, however deep those lie. Each is within a sphere whose radius is about 0.4 of its atom's shortest bond, so a change in that bond at the face changes the value by that alone.", "The cut leaves half of one plane on each side, and a face that ends in a whole plane can have very different values.", "The cut breaks 8.6 Cu–O (1.79 Å) bonds per nm², for the two new faces together.", "The slab is bare and stoichiometric. A learned potential (PET-OMat) chose its cut and starting positions, from which r²SCAN relaxed it. A reconstruction may have been missed, and no other thickness was tried.", "The remaining notes are on the crystal's structure and ground state.", "r²SCAN can make the volume of a compound of divalent Eu 5% too small. It also binds trivalent Eu too weakly, by about 0.6 eV for each Eu atom beyond its usual error, in our test against measurement.", "r²SCAN can choose the wrong magnetic order in a metal."], "caution": "Some of these results are doubtful; see the notes after them.", "values": {"surface_energy_J_per_m2": 1.31, "work_function_eV": 4.44, "tensile_surface_stress_averaged_over_directions_N_per_m": 1.9, "outer_atoms_move_out_from_slab_middle_A": {"Cu": -1.02}, "moment_within_spheres_of_topmost_atoms_μB": {"Eu": 6.13}, "their_moment_within_spheres_in_the_crystal_μB": {"Eu": 6.06}}, "structure": {"cell": {"a": 3.667, "c": 16.865}, "sites": [["Eu", "3a", 0, 0, 0], ["Cu", "3b", 0, 0, 0.5], ["O", "6c", 0, 0, 0.394]], "relaxed_in": "r²SCAN", "starting_structure": "a measured one from the Crystallography Open Database", "slab": {"atoms": 24, "thickness_A": 16.9, "surface_cell": {"a": 3.67, "b": 6.35, "gamma": 90.0}}}, "ground_state": {"method": "r²SCAN", "program": "dft", "energy_above_hull_meV_per_atom": 0, "magnetic_order": "ferromagnetic", "kind_of_order_is_decided_in_this_method": false}, "notes_on_the_results": {"notes": ["Relaxing moves Cu atoms by up to 2.2 Å, so the values are of a face that has rearranged, and may no longer end as it was cut.", "The remaining notes are on the crystal's structure and ground state.", "Its Eu has a moment of about 6 μB, which marks it as trivalent, or nearly so. The real trivalent ion has no moment in its ground state, since its orbital moment, which is left out here, cancels its spin. r²SCAN also puts its one empty majority-spin 4f level at or just above the Fermi level, which closes any real gap or makes it far too narrow.", "The magnetic order is undecided, since the lowest states are too close to rank with confidence.", "r²SCAN puts europium's filled 4f states too high, which often closes a gap, and then makes its magnetic order unreliable. In that functional the crystal's electrons nearly fill whole bands, so the real one may well be a semiconductor."]}, "run_times": {"this_property": ["The learned potential PET-OMat, first guess at the structure, which DFT may not use (4 atoms): 19 s on 4 vCPUs (Intel Xeon).", "The learned potential PET-OMat, screening and relaxations of candidate slabs, 3 runs (at most 96 atoms): from 53 s (1 face) to 3.6 min (12 faces) on 16 vCPUs (AMD EPYC), summing to 5.4 min.", "r²SCAN relaxation in a fixed cell, 4 runs (spin-polarised, cell with vacuum): from 29 s (16 atoms, 60 k-points, 4 steps) to 3.3 min (32 atoms, 30 k-points, 5 steps) on 16 vCPUs (AMD EPYC), summing to 7.7 min.", "r²SCAN single point, 6 runs (spin-polarised): from 31 s (16 atoms, 135 k-points, cell with vacuum) to 5.0 min (32 atoms, 72 k-points, cell with vacuum) on 16 vCPUs (AMD EPYC), summing to 12 min.", "r²SCAN single point (4 atoms, 2,970 k-points, spin-polarised): 2.0 min on 4 vCPUs (AMD EPYC).", "Together these used 6.8 vCPU-hours.", "These runs were for 4 cuts of its faces together."]}}